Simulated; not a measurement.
{"formula": "YRu2RhB", "space_group": "P4/mmm", "property": "plasma frequency and Fermi velocity", "method": {"name": "r²SCAN", "program": "The DFT code and BoltzTraP2 26.3.1", "known_error": "In our tests on 28 metals, its plasma frequencies missed the measured ones by 13% in the median and were mostly too high, most of all in the magnets Fe and FeSn, at 1.7 and 2.6 times the measured."}, "notes": ["BoltzTraP2 interpolated the bands from 252 irreducible k-points. The sums over the Fermi surface are at 300 K, without spin–orbit coupling. The plasma frequency is Drude's, unscreened. All electrons are taken to have one mean free path λ, which isn't calculated. Correlations that make electrons heavier are left out."], "values": {"plasma_frequency_eV": 4.68, "rms_fermi_velocity_1e5_m_per_s": 4.69, "resistivity_times_mean_free_path_1e-16_ohm_m2": 11.3, "lowest_plasma_frequency_eV": 3.99, "highest_plasma_frequency_eV": 4.99, "resistivity_times_mean_free_path_along_best_axis_1e-16_ohm_m2": 9.71, "resistivity_times_mean_free_path_along_worst_axis_1e-16_ohm_m2": 16.7}, "structure": {"cell": {"a": 4.184, "c": 4.16}, "sites": [["Y", "1a", 0, 0, 0], ["Ru", "2e", 0, 0.5, 0.5], ["Rh", "1c", 0.5, 0.5, 0], ["B", "1d", 0.5, 0.5, 0.5]], "relaxed_in": "r²SCAN", "starting_structure": "a calculated one from the Alexandria database"}, "ground_state": {"method": "r²SCAN", "program": "dft", "energy_above_hull_meV_per_atom": 73, "magnetic_order": "none"}, "notes_on_the_results": {"notes": ["The plasma frequency is 4.99 eV in the ab plane and 3.99 along c, with a root mean square of 4.68. On their own k-mesh, these sums have 0.56 states per eV and atom at the Fermi level.", "The resistivity times λ is 9.71 × 10⁻¹⁶ Ω m² in the ab plane and 16.7 along c, with a harmonic mean of 11.3."]}, "run_times": {"this_property": ["r²SCAN single point with band energies, 3 runs (5 atoms, 588 k-points): from 6 s (bands at 105 k-points) to 18 s (bands at 320 k-points) on 4 vCPUs, summing to 31 s.", "BoltzTraP2, band interpolation and Boltzmann transport, 2 runs (5 atoms, 6 bands): 6 s (105 irreducible k-points) and 6 s (252 irreducible k-points) on 4 vCPUs (Intel Xeon).", "Together these used 2.9 vCPU-minutes."]}}